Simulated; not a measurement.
{"material": "amorphous Al₅₃La₄₇ oxide", "family": "amorphous high-κ oxides", "design": {"base": "Al", "second": "La", "second_percent": 47, "third": null, "third_percent": 0, "fourth": null, "fourth_percent": 0, "nitrogen": 0}, "nominal_atomic_percent": {"Al": 21.2, "La": 18.8, "O": 60.0}, "method": "One cell of this glass, which learned potentials quenched from the melt and DFT then relaxed. One cell's values scatter about the glass's. Springs kept the hot anions from pairing. So fast a quench leaves more disorder than a real glass has, and the composition may really crystallise or unmix. VASP then calculated the cells in r²SCAN+rVV10 at one k-point, without spin. A cell counts as relaxed if no force is over 0.15 eV/Å. A learned potential proposes how the ions follow a strain or a field, and directions in which it slides are pinned. That can leave one cell's modulus a fifth too high. The moduli are Voigt's averages, an upper bound. Neighbours are counted within 1.32 times the cation's usual distance to its three nearest anions, and their means are over the cations. The mean bond length averages each kind of bond's median. The formation energy is from the elements' crystals and molecules, whose runs had their own cutoff and k-meshes, with no correction. The electrons' responses are plain r²SCAN's. The spectrum is of independent electrons on a finer mesh, with the empty bands raised by HSE06's shift. Tauc's line is fitted where α is 30,000 to 200,000 per cm, and no gap is given where it ends well below the cells' lowest transitions. The index is at 633 nm, from ε∞ in a finite field, with that spectrum's dispersion.", "check_against_measurements": {"summary": "Against measurements on dense films and bulk glasses of oxides and oxynitrides, this method's mean error, and its root-mean-square error in a change, were: density 1% low and 5% (45 cases); Young's modulus 18% low and 21% (29 cases); index 1% high and 3% (34 cases); dielectric constant κ 3% low and 37% (76 cases); Tauc gap 13% low and 23% (31 cases, and 1 with no value). Over amorphous materials of all sorts, they were 1% high and 2% for 50 bond lengths, and 1% high and 13% for 53 coordination numbers. No formation energy or thermal conductivity was compared.", "properties": {"density": {"bar": "met", "least_change_taken_as_resolved": "12%"}, "Young's modulus": {"bar": "missed, with an error in a change of 21% (23% among films), against a bar of 11% and 64% for predicting no change", "least_change_taken_as_resolved": "26%"}, "refractive index": {"bar": "missed, with an error in a change of 4.1% among films, against a bar of 3.5% and 19% for predicting no change", "least_change_taken_as_resolved": "7%"}, "dielectric constant κ": {"bar": "missed, with an error in a change of 37% (45% among films), against a bar of 15% and 90% for predicting no change", "least_change_taken_as_resolved": "57%"}, "Tauc gap": {"bar": "missed, with an error in a change of 23%, against a bar of 9% and 39% for predicting no change", "least_change_taken_as_resolved": "26%"}, "mean bond length": {"bar": "missed, with an error in a change of 2.7% among films, against a bar of 2% and 22% for predicting no change", "least_change_taken_as_resolved": "4%"}, "mean coordination number": {"bar": "missed, with an error in a change of 13% (15% among films), against a bar of 10% and 69% for predicting no change", "least_change_taken_as_resolved": "17%"}}}, "atoms_in_the_cell": {"Al": 21, "La": 19, "O": 60}, "density_g_per_cm3": 5.008, "youngs_modulus_gpa": 108.336, "mean_coordination": 5.625, "mean_bond_length_angstrom": 2.224, "formation_energy_ev_per_atom": -3.518, "static_dielectric_constant": 15.95, "refractive_index": 1.895, "tauc_gap_ev": 5.825, "bulk_modulus_gpa": 98.31, "shear_modulus_gpa": 41.151, "electronic_dielectric_constant": 3.506, "hse06_gap_between_levels_at_gamma_ev": 4.783, "failures": [], "structure_from_the_learned_potential": {"cubic_cell_side_angstrom": 11.14, "positions_angstrom": {"Al": [[6.138, 8.533, 9.948], [1.446, 8.19, 6.858], [8.988, 0.112, 0.912], [2.294, 2.28, 3.918], [4.025, 2.649, 2.162], [0.407, 6.225, 9.216], [8.229, 1.354, 6.906], [8.741, 6.908, 9.405], [9.202, 5.524, 1.178], [0.819, 9.587, 4.076], [2.954, 6.504, 11.125], [1.596, 2.567, 9.102], [6.257, 3.297, 3.736], [5.905, 10.722, 7.738], [10.211, 2.699, 0.011], [7.117, 7.828, 7.377], [10.029, 3.382, 8.29], [6.029, 8.236, 4.541], [3.952, 3.763, 10.328], [10.954, 6.857, 3.901], [3.64, 9.788, 5.868]], "La": [[5.803, 5.766, 1.446], [0.837, 4.783, 6.163], [5.852, 0.764, 11.136], [7.699, 8.647, 1.757], [9.643, 1.797, 3.536], [9.755, 9.88, 9.281], [2.798, 10.012, 9.338], [1.172, 4.533, 1.769], [0.808, 0.56, 6.66], [4.071, 6.132, 7.886], [3.966, 9.148, 1.812], [7.19, 4.05, 9.088], [3.629, 5.948, 4.115], [7.881, 5.171, 5.578], [6.254, 0.222, 3.915], [9.128, 9.586, 5.578], [0.363, 8.37, 0.919], [4.301, 2.499, 6.871], [1.565, 0.724, 1.051]], "O": [[10.53, 5.05, 8.393], [2.797, 8.205, 10.904], [5.708, 7.648, 8.515], [7.816, 6.134, 8.051], [5.395, 7.478, 3.067], [1.388, 5.837, 10.649], [0.42, 2.755, 7.773], [8.018, 0.234, 10.635], [9.935, 5.923, 5.028], [5.763, 2.595, 2.163], [4.313, 10.992, 6.978], [3.173, 6.239, 1.71], [2.275, 1.042, 8.639], [5.563, 10.162, 9.42], [0.799, 2.431, 3.01], [7.977, 3.378, 4.02], [3.233, 8.333, 6.807], [7.898, 6.275, 2.083], [9.576, 0.321, 7.464], [10.424, 7.444, 9.805], [2.127, 2.344, 5.622], [6.78, 9.56, 6.797], [8.17, 0.743, 5.253], [9.242, 2.823, 9.727], [3.079, 5.02, 6.126], [0.771, 8.003, 5.247], [4.249, 5.524, 10.404], [3.586, 11.006, 0.215], [5.889, 10.355, 1.811], [0.81, 9.549, 7.765], [10.838, 10.956, 4.573], [0.763, 2.736, 10.64], [1.218, 5.678, 3.909], [9.58, 9.61, 0.776], [1.641, 9.741, 2.451], [5.455, 2.271, 4.909], [0.783, 10.278, 10.614], [5.743, 4.944, 3.771], [3.175, 3.738, 3.278], [4.757, 9.47, 4.576], [10.56, 8.515, 3.328], [10.269, 1.263, 1.013], [5.602, 4.349, 7.45], [2.13, 10.301, 5.182], [8.203, 0.372, 2.444], [8.892, 8.339, 7.569], [8.736, 3.116, 7.085], [7.881, 8.356, 10.054], [3.296, 1.209, 2.885], [6.427, 7.104, 5.828], [5.665, 7.923, 0.384], [3.261, 3.089, 0.655], [9.884, 3.897, 1.235], [1.417, 6.67, 7.824], [8.442, 5.643, 10.682], [2.946, 3.679, 8.891], [5.502, 2.991, 10.221], [10.639, 6.302, 1.942], [6.655, 1.201, 7.726], [7.443, 9.129, 4.037]]}}, "structure_relaxed_by_dft": {"cubic_cell_side_angstrom": 11.137, "positions_angstrom": {"Al": [[6.135, 8.535, 9.949], [1.444, 8.186, 6.853], [8.996, 0.095, 0.895], [2.295, 2.272, 3.917], [4.021, 2.653, 2.154], [0.409, 6.217, 9.227], [8.222, 1.363, 6.907], [8.732, 6.873, 9.445], [9.196, 5.52, 1.213], [0.822, 9.586, 4.07], [2.969, 6.497, 11.119], [1.589, 2.581, 9.08], [6.248, 3.293, 3.725], [5.907, 10.732, 7.75], [10.207, 2.703, 0.01], [7.134, 7.835, 7.392], [10.019, 3.381, 8.282], [6.024, 8.223, 4.546], [3.944, 3.759, 10.32], [10.936, 6.846, 3.896], [3.643, 9.788, 5.876]], "La": [[5.828, 5.756, 1.456], [0.829, 4.814, 6.177], [5.853, 0.77, 0.004], [7.709, 8.663, 1.783], [9.629, 1.783, 3.5], [9.759, 9.862, 9.259], [2.802, 10.017, 9.321], [1.177, 4.528, 1.773], [0.812, 0.56, 6.649], [4.082, 6.139, 7.881], [3.97, 9.139, 1.801], [7.181, 4.042, 9.074], [3.613, 5.952, 4.106], [7.843, 5.166, 5.571], [6.242, 0.217, 3.935], [9.134, 9.593, 5.578], [0.381, 8.363, 0.917], [4.296, 2.503, 6.871], [1.577, 0.726, 1.031]], "O": [[10.529, 5.044, 8.413], [2.827, 8.197, 10.867], [5.701, 7.653, 8.515], [7.818, 6.146, 8.07], [5.38, 7.473, 3.077], [1.397, 5.834, 10.656], [0.41, 2.763, 7.749], [8.007, 0.217, 10.628], [9.93, 5.895, 5.035], [5.763, 2.627, 2.132], [4.314, 10.996, 6.984], [3.166, 6.26, 1.708], [2.267, 1.05, 8.628], [5.554, 10.165, 9.425], [0.793, 2.434, 3.015], [7.966, 3.363, 4.017], [3.233, 8.335, 6.819], [7.908, 6.282, 2.133], [9.576, 0.334, 7.463], [10.411, 7.418, 9.832], [2.138, 2.335, 5.627], [6.802, 9.575, 6.828], [8.158, 0.746, 5.252], [9.232, 2.828, 9.726], [3.077, 5.042, 6.126], [0.784, 7.991, 5.236], [4.268, 5.513, 10.406], [3.59, 11.009, 0.203], [5.878, 10.361, 1.815], [0.804, 9.552, 7.755], [10.853, 10.969, 4.565], [0.759, 2.732, 10.628], [1.209, 5.672, 3.906], [9.588, 9.591, 0.761], [1.649, 9.721, 2.447], [5.43, 2.26, 4.883], [0.79, 10.269, 10.61], [5.734, 4.941, 3.781], [3.166, 3.737, 3.27], [4.762, 9.465, 4.586], [10.546, 8.515, 3.336], [10.264, 1.258, 1.003], [5.62, 4.36, 7.414], [2.135, 10.287, 5.179], [8.204, 0.33, 2.431], [8.925, 8.338, 7.518], [8.725, 3.123, 7.078], [7.879, 8.354, 10.01], [3.3, 1.208, 2.873], [6.422, 7.113, 5.846], [5.692, 7.916, 0.396], [3.245, 3.094, 0.651], [9.877, 3.893, 1.247], [1.412, 6.679, 7.835], [8.393, 5.636, 10.73], [2.947, 3.686, 8.876], [5.49, 2.978, 10.192], [10.635, 6.304, 1.955], [6.645, 1.218, 7.729], [7.441, 9.114, 4.051]]}}, "run_times": ["melt and quench on the learned potential PET-MAD-S 1.6 (with VASP's single points, to correct its pressure), 6 runs (100 atoms): 5,650 to 7,904 s each on 4 vCPUs (AMD EPYC).", "r²SCAN+rVV10 relaxation in VASP, 6 runs (100 atoms): 570 to 964 s each on 16 vCPUs (AMD EPYC).", "r²SCAN response to a field in VASP, 4 runs (100 atoms): 1,645 to 2,413 s each on 16 vCPUs (AMD EPYC, Intel Xeon).", "r²SCAN response to a field in VASP (again, by damped steps, as the Born charges had missed their sum rule) (100 atoms): 3,191 s on 16 vCPUs (AMD EPYC).", "r²SCAN+rVV10 force constants in VASP, 4 runs (100 atoms): 1,135 to 1,813 s each on 16 vCPUs (AMD EPYC, Intel Xeon).", "r²SCAN+rVV10 elastic constants in VASP, 6 runs (100 atoms): 1,162 to 1,896 s each on 16 vCPUs (AMD EPYC, Intel Xeon).", "HSE06 levels in VASP, 4 runs (100 atoms): 289 to 446 s each on 16 vCPUs (AMD EPYC).", "r²SCAN optical spectrum in VASP, 4 runs (100 atoms): 803 to 1,506 s each on 16 vCPUs (AMD EPYC)."]}